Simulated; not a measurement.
{"formula": "La5Ni6In11", "space_group": "Cmmm", "property": "Raman spectrum", "method": {"name": "harmonic modes at Γ, from force constants by perturbation theory in r²SCAN", "program": "The DFT code, with our own scripts for the modes and their symmetries", "known_error": "In our tests on 8 metals, half of 23 measured Raman lines were met within 2.1%, but three were 13 to 15% off."}, "notes": ["The lines' areas aren't calculated.", "The k-points can move a metal's low modes far: in our tests a denser mesh raised one by half in one metal, and made a large imaginary one real in another."], "caution": "Some of these results are doubtful; see the notes after them.", "values": {"lines_allowed_by_symmetry": 30, "strongest_line_cm-1": null, "strongest_line_percent_of_area": null, "strongest_line_efficiency_1e-9_per_cm_per_sr": null, "total_efficiency_1e-9_per_cm_per_sr": null, "lines": [{"frequency_cm-1": 58, "symmetry": "B1g", "kinetic_energy_and_motion": "In 57%, La 31%"}, {"frequency_cm-1": 61, "symmetry": "Ag", "kinetic_energy_and_motion": "In 64%, La 19%, Ni 17%"}, {"frequency_cm-1": 64, "symmetry": "B3g", "kinetic_energy_and_motion": "In 78%, La 21%"}, {"frequency_cm-1": 70, "symmetry": "B2g", "kinetic_energy_and_motion": "In 46%, La 35%, Ni 20%"}, {"frequency_cm-1": 76, "symmetry": "B1g", "kinetic_energy_and_motion": "In 60%, Ni 20%, La 20%"}, {"frequency_cm-1": 80, "symmetry": "B3g", "kinetic_energy_and_motion": "In 55%, Ni 28%, La 17%"}, {"frequency_cm-1": 86, "symmetry": "B1g", "kinetic_energy_and_motion": "In 55%, Ni 26%, La 19%"}, {"frequency_cm-1": 86, "symmetry": "Ag", "kinetic_energy_and_motion": "In 63%, La 35%"}, {"frequency_cm-1": 92, "symmetry": "B2g", "kinetic_energy_and_motion": "In 53%, La 26%, Ni 21%"}, {"frequency_cm-1": 93, "symmetry": "B1g", "kinetic_energy_and_motion": "In 52%, La 32%, Ni 16%"}, {"frequency_cm-1": 94, "symmetry": "Ag", "kinetic_energy_and_motion": "In 79%"}, {"frequency_cm-1": 108, "symmetry": "B3g", "kinetic_energy_and_motion": "In 47%, La 43%"}, {"frequency_cm-1": 111, "symmetry": "B1g", "kinetic_energy_and_motion": "In 48%, Ni 28%, La 24%"}, {"frequency_cm-1": 116, "symmetry": "Ag", "kinetic_energy_and_motion": "In 67%, La 19%"}, {"frequency_cm-1": 119, "symmetry": "B3g", "kinetic_energy_and_motion": "In 68%, La 17%, Ni 15%"}, {"frequency_cm-1": 120, "symmetry": "B1g", "kinetic_energy_and_motion": "In 58%, Ni 34%"}, {"frequency_cm-1": 126, "symmetry": "B2g", "kinetic_energy_and_motion": "In 59%, La 38%"}, {"frequency_cm-1": 127, "symmetry": "Ag", "kinetic_energy_and_motion": "In 55%, La 28%, Ni 17%"}, {"frequency_cm-1": 134, "symmetry": "B1g", "kinetic_energy_and_motion": "Ni 42%, La 36%, In 22%"}, {"frequency_cm-1": 136, "symmetry": "Ag", "kinetic_energy_and_motion": "La 59%, In 36%"}, {"frequency_cm-1": 138, "symmetry": "Ag", "kinetic_energy_and_motion": "In 63%, La 30%"}, {"frequency_cm-1": 141, "symmetry": "B1g", "kinetic_energy_and_motion": "Ni 51%, In 34%, La 15%"}, {"frequency_cm-1": 146, "symmetry": "Ag", "kinetic_energy_and_motion": "Ni 53%, In 44%"}, {"frequency_cm-1": 148, "symmetry": "B3g", "kinetic_energy_and_motion": "In 52%, Ni 45%"}, {"frequency_cm-1": 154, "symmetry": "B2g", "kinetic_energy_and_motion": "Ni 61%, In 38%"}, {"frequency_cm-1": 157, "symmetry": "B2g", "kinetic_energy_and_motion": "Ni 95%"}, {"frequency_cm-1": 160, "symmetry": "B1g", "kinetic_energy_and_motion": "In 75%"}, {"frequency_cm-1": 174, "symmetry": "B1g", "kinetic_energy_and_motion": "Ni 56%, In 39%"}, {"frequency_cm-1": 181, "symmetry": "Ag", "kinetic_energy_and_motion": "Ni 78%, In 22%"}, {"frequency_cm-1": 214, "symmetry": "Ag", "kinetic_energy_and_motion": "Ni 94%"}], "optical_modes_by_where_symmetry_allows_them": {"Raman": "10Ag + 10B1g + 5B2g + 5B3g", "infrared": "8B1u + 11B2u + 11B3u", "neither Raman nor infrared": "3Au"}}, "structure": {"cell": {"a": 14.73, "b": 14.703, "c": 4.462}, "sites": [["La", "2a", 0, 0, 0], ["La", "8q", 0.174, 0.362, 0.5], ["Ni", "4g", 0.4094, 0, 0], ["Ni", "8q", 0.1406, 0.0832, 0.5], ["In", "2c", 0.5, 0, 0.5], ["In", "4g", 0.2258, 0, 0], ["In", "4i", 0, 0.3376, 0], ["In", "4j", 0, 0.192, 0.5], ["In", "8p", 0.1538, 0.1901, 0]], "relaxed_in": "r²SCAN", "starting_structure": "a calculated one from the Materials Project"}, "ground_state": {"method": "r²SCAN", "program": "dft", "energy_above_hull_meV_per_atom": 0, "magnetic_order": "none"}, "notes_on_the_results": {"notes": ["In r²SCAN the crystal has no gap, so any laser would be in resonance.", "A separate calculation of its harmonic spectrum, by frozen waves, found no imaginary mode at its own wavevectors."]}, "run_times": {"this_property": ["r²SCAN DFPT Γ-point phonons with their ground state (22 atoms, 192 k-points): 5.0 h on 16 vCPUs (Intel Xeon)."]}}